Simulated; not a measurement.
{"formula": "LaNiO2", "space_group": "P4/mmm", "property": "the elastic constants, and the bulk, shear and Young's moduli", "method": {"name": "small strains, starting from the crystal as relaxed in revPBE+D3", "program": "our DFT code", "run_in": "revPBE+D3", "as_run": ["Our DFT code strained the relaxed crystal, in revPBE+D3."], "in_general": "The cell is strained slightly along each independent direction, its atoms are relaxed, and the elastic constants are read from the stresses, in the ground state's own method and magnetic order. The moduli are Hill's means for a dense polycrystal at 0 K. They say how a perfect crystal gives at first, and nothing of when it yields or breaks. Our DFT code, VASP or ABINIT gives the forces and stresses, and our own scripts fit the constants to them. Outside our DFT code they also relax the atoms, and they correct VASP's stress for its cutoff.", "caveats": ["The ground state's runs didn't search the filling of the open d or f shell, so a state of lower energy, perhaps with a gap, may have been missed."]}, "notes": ["Our DFT code strained the relaxed crystal, in revPBE+D3."], "structure": {"cell": {"a": 3.941, "c": 3.334}, "sites": [["La", "1a", 0, 0, 0], ["Ni", "1d", 0.5, 0.5, 0.5], ["O", "2e", 0, 0.5, 0.5]], "relaxed_in": "revPBE+D3", "starting_structure": "a calculated one from the Materials Project"}, "values": {"bulk_modulus_in_GPa": 152, "shear_modulus_in_GPa": 68, "Young's_modulus_in_GPa": 178}, "notes_on_the_results": {"notes": ["Elastic constants in GPa (atoms relaxed under strains of about 2%, x along a and y in the plane of a and b): C₁₁ = 304, C₁₂ = 125, C₁₃ = 71.6, C₃₃ = 243, C₄₄ = 45.2, C₆₆ = 78.0.", "A polycrystal, by Hill's mean: bulk modulus 152 GPa, shear modulus 68.3 GPa, Young's modulus 178 GPa, Poisson's ratio 0.30."]}, "run_times": {"this_calculation": ["Our DFT code, revPBE+D3 relaxation in a fixed cell for the elastic constants, 5 runs (8 atoms, 2,880 k-points, spin-polarised, 1 step): 42 s to 2.6 min each on 16 vCPUs (Intel Xeon), summing to 7.8 min."]}}